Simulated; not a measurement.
{"formula": "PtBi3", "space_group": "P2_1/m", "property": "electric field gradients and quadrupole couplings", "method": {"name": "r²SCAN+rVV10", "program": "dft", "known_error": "These runs use's own PAW data, which differ from the ground state's."}, "notes": ["Spin–orbit coupling is left out, which can move the gradients at and beside Pt and Bi. In our tests it moved some heavy elements' by next to nothing, and Bi's in Bi₂Se₃ by over half.", "We haven't compared a gradient at Pt with measurement, so the known error doesn't cover it."], "caution": "Some of these results are doubtful; see the notes after them.", "values": {"sites": {"Pt": {"Vzz_1e21_V_per_m2": -8.98, "asymmetry": 0.7}, "Bi1": {"Vzz_1e21_V_per_m2": -19.7, "asymmetry": 0.02, "Vzz_axis": "at 85° to its shortest bond (to Pt)", "isotope": "209Bi", "quadrupole_coupling_size_MHz": 201, "highest_NQR_line_MHz": 33.5}, "Bi2": {"Vzz_1e21_V_per_m2": -19.8, "asymmetry": 0.07, "Vzz_axis": "at 42° to its shortest bond (to Pt)", "isotope": "209Bi", "quadrupole_coupling_size_MHz": 202, "highest_NQR_line_MHz": 33.6}, "Bi3": {"Vzz_1e21_V_per_m2": 18.5, "asymmetry": 0.75, "Vzz_axis": "along b", "isotope": "209Bi", "quadrupole_coupling_size_MHz": 189, "highest_NQR_line_MHz": 30.0}}}, "structure": {"cell": {"a": 6.65, "b": 3.631, "c": 9.577, "beta": 106.34}, "sites": [["Pt", "2e", 0.2375, 0.25, 0.1742], ["Bi", "2e", 0.4171, 0.25, 0.6951], ["Bi", "2e", 0.8022, 0.25, 0.0525], ["Bi", "2e", 0.8374, 0.25, 0.6126]], "relaxed_in": "r²SCAN+rVV10", "starting_structure": "a calculated one from the Alexandria database"}, "ground_state": {"method": "r²SCAN+rVV10", "program": "dft", "energy_above_hull_meV_per_atom": 107, "magnetic_order": "none"}, "notes_on_the_results": {"notes": ["The gradients are for atoms at rest. Vzz is the tensor's principal value of largest size. A coupling is the size of eQVzz/h, for the isotope's tabulated quadrupole moment Q (Stone, IAEA, INDC(NDS)-0833, 2021, and for Bi arXiv:2503.19488). A site's number counts its element's sites in the structure's order.", "At Bi1, a coarser mesh of k-points changes the gradient by 6%.", "By Löwdin's projections in the DFT code, Bi1's p orbital along the axis of Vzz holds 1.08 electrons, and the two across it 1.01 each on average; Bi2's p orbital along the axis of Vzz holds 1.06 electrons, and the two across it 0.98 each on average; Bi3's p orbital along the axis of Vzz holds 1.00 electrons, and the two across it 1.06 each on average. These counts move charge from anions to cations, so they compare only between sites with like neighbours, and to about 0.03 electron. In our tests an imbalance of under 0.2 electron followed the gradient poorly.", "The gradient at Pt is what is left of large parts that cancel.", "At Pt, a coarser mesh of k-points may change the gradient by up to a quarter, or by 0.04 × 10²¹ V/m² where it is small."]}, "run_times": {"this_property": ["r²SCAN+rVV10 single point with electric field gradients (8 atoms, 1,820 k-points): 42 s on 16 vCPUs (Intel Xeon).", "r²SCAN+rVV10 single point with electric field gradients on a coarser k-mesh as a check (8 atoms, 840 k-points): 2.0 min on 4 vCPUs (Intel Xeon).", "r²SCAN+rVV10 single point (8 atoms, 400 k-points): 10 s on 16 vCPUs (AMD EPYC).", "Together these used 22 vCPU-minutes."]}}